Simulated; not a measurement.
{"formula": "Pd8GaSb2", "space_group": "Immm", "property": "Bader charges", "method": {"name": "r²SCAN, with Bader's analysis of the density", "program": "our DFT code", "known_error": "In our tests on over 100 crystals, our DFT code's and VASP's mean charges of an element differed by 0.01 e in the median, and by about 0.3 e at most, in perchlorates, where our DFT code's match a calculation with all the electrons."}, "notes": ["Sites are numbered by element in the order of the structure's list, and are given only where an element's atoms differ by 0.05 e or more.", "A Bader charge is not an oxidation state: in a salt it's usually smaller, and in an alloy it also counts how the atoms share the space.", "Our own script averages the atoms' charges, and gives any maximum of the density on a bond between two like atoms of a non-metal or metalloid to those atoms.", "Electrons between the atoms, as in an electride, count as an atom's unless the density has a maximum there.", "The values leave out spin–orbit coupling."], "values": {"mean_charges_e": {"Pd": -0.24, "Ga": 0.67, "Sb": 0.62}, "charges_of_unlike_sites_e": {"Pd1": -0.21, "Pd2": -0.26, "Pd3": -0.25}, "mean_basin_volumes_Å3": {"Pd": 16.7, "Ga": 12.2, "Sb": 17.1}}, "structure": {"cell": {"a": 4.093, "b": 7.483, "c": 11.774}, "sites": [["Pd", "4g", 0, 0.3034, 0], ["Pd", "4i", 0, 0, 0.133], ["Pd", "8l", 0, 0.2341, 0.3385], ["Ga", "2b", 0, 0.5, 0.5], ["Sb", "4j", 0.5, 0, 0.3145]], "relaxed_in": "r²SCAN", "starting_structure": "a calculated one from the Alexandria database"}, "ground_state": {"method": "r²SCAN", "program": "our DFT code", "energy_above_hull_meV_per_atom": 34, "magnetic_order": "none"}, "run_times": {"this_property": ["Our DFT code, r²SCAN single point with Bader charges (11 atoms, 540 k-points): 40 s on 4 vCPUs (Intel Xeon)."]}}